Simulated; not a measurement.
{"formula": "Ca2NiOsO6", "space_group": "P2_1/c", "property": "band gap", "method": {"name": "HSE06, without phonons or spin–orbit coupling", "program": "dft", "known_error": "In our tests on 44 magnetic insulators of 3d metals, HSE06 missed the measured gap, mostly an edge of absorption, by 0.7 eV on average, and was usually too wide."}, "notes": ["The least direct gap is taken within one spin.", "HSE06 with spin–orbit coupling isn't set up here for magnets.", "Spin–orbit coupling, which is left out, may change this gap.", "An atomic sphere holds only a third to three quarters of a 4d or 5d ion's spin.", "Coordinates of k are in the reciprocal axes of the conventional cell.", "The remaining notes are on the crystal's structure and ground state.", "The magnetic orders were compared without spin–orbit coupling, which is strong on Os, and can change which is lowest.", "r²SCAN+U can choose the wrong magnetic order, or give one to a crystal that really has none."], "caution": "Some of these results are doubtful; see the notes after them.", "values": {"band_gap_eV": 1.0, "gap_type": "indirect, but nearly direct", "valence_top_at": "zone-boundary point k = (0.5, 0, 0)", "conduction_bottom_at": "Γ", "least_direct_gap_eV": 1.03, "least_direct_gap_at": "zone-boundary point k = (0.5, 0, 0)", "band_gap_with_spin_orbit_eV": null, "sizes_of_the_largest_moments_within_atomic_spheres_μB": {"Ni": 1.69, "Os": 0.88}}, "measured": ["Measured: band gap 0.33 eV (polycrystal, transport gap from activated four-probe dc conductivity)."], "structure": {"cell": {"a": 5.352, "b": 5.558, "c": 9.274, "beta": 124.7}, "sites": [["Ca", "4e", 0.2327, 0.0592, 0.7483], ["Ni", "2a", 0, 0, 0], ["Os", "2d", 0.5, 0, 0.5], ["O", "4e", 0.1594, 0.194, 0.4508], ["O", "4e", 0.2677, 0.7116, 0.4524], ["O", "4e", 0.3522, 0.0278, 0.2582]], "relaxed_in": "r²SCAN+U (U = 2.4 eV on Ni)", "starting_structure": "a calculated one from the Materials Project"}, "ground_state": {"method": "r²SCAN+U", "program": "dft", "energy_above_hull_meV_per_atom": 0, "band_gap_eV": 0.0, "band_gap_with_spin_orbit_eV": 0.0, "magnetic_order": "ferrimagnetic"}, "notes_on_the_results": {"notes": ["Both edges belong to the spin of the negative moments.", "HSE06 can hold up moments and open a false gap in a compound of a 4d or 5d metal that is really a metal, as many ruthenates and molybdates are.", "The structure was relaxed as a metal's, since r²SCAN+U leaves it no gap.", "The remaining notes are on the crystal's structure and ground state.", "The crystal comes out as a metal with its U, which suits insulators: a U favours moments, and an order of charges or orbitals that would open a gap can be missed.", "Spin–orbit coupling takes the ground state's density of states at the Fermi level from 0.24 to 0.15 per eV per atom."]}, "run_times": {"this_property": ["HSE06 single point with band energies, 2 runs (20 atoms, 64 k-points, bands at 5 k-points, spin-polarised): 1.7 to 2.3 min each on 16 vCPUs (AMD EPYC)."]}}